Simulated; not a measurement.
{"formula": "SmF3", "space_group": "Pnma", "property": "Bader charges", "method": {"name": "r²SCAN, with Bader's analysis of the density", "program": "our DFT code", "known_error": "In our tests on ten compounds of lanthanides with 4f in the core, our DFT code's charge on the lanthanide was 0.03 to 0.08 e higher than VASP's, and no other element's differed by more."}, "notes": ["A Bader charge is not an oxidation state: in a salt it's usually smaller, and in an alloy it also counts how the atoms share the space.", "Our own script averages the atoms' charges, and gives any maximum of the density on a bond between two like atoms of a non-metal or metalloid to those atoms.", "The remaining notes are on the crystal's structure and ground state.", "Sm is calculated as trivalent, with its 4f electrons held in the core, so their moment and levels are left out. Its PAW file is pslibrary's, regenerated with an added f projector that was set by agreement with VASP.", "Sm's empty 4f level may really lie below the conduction band, and narrow the gap.", "The gap in r²SCAN is usually too narrow, unless a real 4f level lies inside it."], "values": {"mean_charges_e": {"Sm": 2.42, "F": -0.81}, "mean_basin_volumes_Å3": {"Sm": 14.0, "F": 12.4}}, "structure": {"cell": {"a": 6.637, "b": 7.023, "c": 4.385}, "sites": [["Sm", "4c", 0.1318, 0.25, 0.0657], ["F", "4c", 0.4811, 0.25, 0.9241], ["F", "8d", 0.1652, 0.5647, 0.8922]], "relaxed_in": "r²SCAN", "starting_structure": "a measured one from the Crystallography Open Database"}, "ground_state": {"method": "r²SCAN", "program": "our DFT code", "energy_above_hull_meV_per_atom": 0, "magnetic_order_without_4f_moments": "none"}, "run_times": {"this_property": ["Our DFT code, r²SCAN single point with Bader charges (16 atoms, 180 k-points): 20 s on 4 vCPUs (AMD EPYC)."]}}